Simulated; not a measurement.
{"series": "Ions by the loss of X from Si(OMe)X2, in the gas", "what_changes": "the ligand X", "about": "These values are gathered from the members' own records, and the series may have further members that aren't given here. A pair of members is compared in the methods that have both. The methods disagree on it if two put it in opposite orders, each by more than any stated margin, and it's otherwise too close to tell if one is within that margin. Signs are counted likewise. A percentage is null where the mean size is within the margin. Agreement between methods doesn't show that they're right.", "quantities": [{"quantity": "the threshold at 0 K of dissociative attachment, with the electron on what is lost, in eV", "methods_and_checks": ["A threshold is the least energy that an electron has to bring for the parts at rest, with no barrier or resonance calculated, and a negative one means that the step gives out energy. Single points in PySCF, in a triple-zeta basis with diffuse functions (quadruple zeta for CCSD(T)), on ωB97X-D3(BJ) structures, with a shared spin–orbit shift and, unless the value is vertical, zero-point energy. A member may never have been made. Each ion has the lowest form that any start reached. Other isomers weren't searched for, and may lie lower. Thresholds of attachment aren't checked against measurements."], "members": [{"member": "e⁻ + SiH2(OMe) → SiH(OMe) + H⁻ (X = H)", "ωB97M-V": 1.41, "PBE0-D3(BJ)": 1.8, "r²SCAN-D4": 1.87, "B2GP-PLYP-D3(BJ)": 1.8, "CCSD(T)": 1.56}, {"member": "e⁻ + SiMe2(OMe) → SiMe(OMe) + CH3⁻ (X = Me)", "ωB97M-V": 2.02, "PBE0-D3(BJ)": 2.4, "r²SCAN-D4": 2.42, "B2GP-PLYP-D3(BJ)": 2.22, "CCSD(T)": 2.1}, {"member": "e⁻ + SiF2(OMe) → SiF(OMe) + F⁻ (X = F)", "ωB97M-V": 0.95, "PBE0-D3(BJ)": 1.27, "r²SCAN-D4": 1.46, "B2GP-PLYP-D3(BJ)": 1.14, "CCSD(T)": 1.14}, {"member": "e⁻ + SiCl2(OMe) → SiCl(OMe) + Cl⁻ (X = Cl)", "ωB97M-V": -1.03, "PBE0-D3(BJ)": -0.67, "r²SCAN-D4": -0.57, "B2GP-PLYP-D3(BJ)": -0.82, "CCSD(T)": -0.89}, {"member": "e⁻ + Si(NMe2)2(OMe) → Si(NMe2)(OMe) + NMe2⁻ (X = NMe2, dimethylamido)", "ωB97M-V": 1.26, "PBE0-D3(BJ)": 1.51, "r²SCAN-D4": 1.51, "B2GP-PLYP-D3(BJ)": 1.43, "CCSD(T)": 1.38}, {"member": "e⁻ + Si(OH)2(OMe) → Si(OH)(OMe) + OH⁻ (X = OH, hydroxo)", "ωB97M-V": 1.5, "PBE0-D3(BJ)": 1.84, "r²SCAN-D4": 1.96, "B2GP-PLYP-D3(BJ)": 1.66, "CCSD(T)": 1.59}], "agreement": {"margin": 0.05, "all methods": {"on_each_member's_sign": {"agree": 6, "disagree": 0}, "on_each_pair's_order": {"agree": 13, "disagree": 1, "too_close_to_tell": 1}}, "PBE0-D3(BJ) against ωB97M-V": {"on_each_member's_sign": {"agree": 6, "disagree": 0}, "on_each_pair's_order": {"agree": 14, "disagree": 0, "too_close_to_tell": 1}, "mean_difference": 0.34, "mean_absolute_difference_as_percent_of_the_mean_size": 25.0, "mean_absolute_difference_in_changes_between_members_as_percent_of_their_mean_size": 5.3}, "r²SCAN-D4 against ωB97M-V": {"on_each_member's_sign": {"agree": 6, "disagree": 0}, "on_each_pair's_order": {"agree": 14, "disagree": 0, "too_close_to_tell": 1}, "mean_difference": 0.423, "mean_absolute_difference_as_percent_of_the_mean_size": 31.1, "mean_absolute_difference_in_changes_between_members_as_percent_of_their_mean_size": 8.7}, "B2GP-PLYP-D3(BJ) against ωB97M-V": {"on_each_member's_sign": {"agree": 6, "disagree": 0}, "on_each_pair's_order": {"agree": 14, "disagree": 1}, "mean_difference": 0.22, "mean_absolute_difference_as_percent_of_the_mean_size": 16.2, "mean_absolute_difference_in_changes_between_members_as_percent_of_their_mean_size": 7.5}, "CCSD(T) against ωB97M-V": {"on_each_member's_sign": {"agree": 6, "disagree": 0}, "on_each_pair's_order": {"agree": 14, "disagree": 0, "too_close_to_tell": 1}, "mean_difference": 0.128, "mean_absolute_difference_as_percent_of_the_mean_size": 9.4, "mean_absolute_difference_in_changes_between_members_as_percent_of_their_mean_size": 4.4}}}, {"quantity": "the threshold at 0 K of dissociative ionisation, in eV", "methods_and_checks": ["A threshold is the least energy that an electron has to bring for the parts at rest, with no barrier or resonance calculated, and a negative one means that the step gives out energy. Single points in PySCF, in a triple-zeta basis with diffuse functions (quadruple zeta for CCSD(T)), on ωB97X-D3(BJ) structures, with a shared spin–orbit shift and, unless the value is vertical, zero-point energy. A member may never have been made. Each ion has the lowest form that any start reached. Other isomers weren't searched for, and may lie lower. The check that follows covers only the members that are marked as within it. On 16 measured thresholds of dissociative ionisation (of halomethanes, three hydrides and three carbonyls), ωB97M-V is off by a mean of 0.25 eV (2.1%), which passes the limit of 3% that was set beforehand, as do its trends."], "members": [{"member": "e⁻ + SiH2(OMe) → SiH(OMe)⁺ + H + 2 e⁻ (X = H)", "ωB97M-V": 10.6, "PBE0-D3(BJ)": 10.68, "r²SCAN-D4": 10.72, "B2GP-PLYP-D3(BJ)": 10.59, "CCSD(T)": 10.75}, {"member": "e⁻ + SiMe2(OMe) → SiMe(OMe)⁺ + CH3 + 2 e⁻ (X = Me)", "ωB97M-V": 10.0, "PBE0-D3(BJ)": 10.1, "r²SCAN-D4": 9.95, "B2GP-PLYP-D3(BJ)": 9.98, "CCSD(T)": 10.14}, {"member": "e⁻ + SiF2(OMe) → SiF(OMe)⁺ + F + 2 e⁻ (X = F)", "ωB97M-V": 13.84, "PBE0-D3(BJ)": 13.87, "r²SCAN-D4": 13.97, "B2GP-PLYP-D3(BJ)": 13.89, "CCSD(T)": 14.02}, {"member": "e⁻ + SiCl2(OMe) → SiCl(OMe)⁺ + Cl + 2 e⁻ (X = Cl)", "ωB97M-V": 11.72, "PBE0-D3(BJ)": 11.83, "r²SCAN-D4": 11.84, "B2GP-PLYP-D3(BJ)": 11.69, "CCSD(T)": 11.79}, {"member": "e⁻ + Si(NMe2)2(OMe) → Si(NMe2)(OMe)⁺ + NMe2 + 2 e⁻ (X = NMe2, dimethylamido)", "ωB97M-V": 9.84, "PBE0-D3(BJ)": 9.82, "r²SCAN-D4": 9.7, "B2GP-PLYP-D3(BJ)": 9.82, "CCSD(T)": 9.97}], "agreement": {"margin": 0.05, "all methods": {"on_each_member's_sign": {"agree": 5, "disagree": 0}, "on_each_pair's_order": {"agree": 10, "disagree": 0}}, "PBE0-D3(BJ) against ωB97M-V": {"on_each_member's_sign": {"agree": 5, "disagree": 0}, "on_each_pair's_order": {"agree": 10, "disagree": 0}, "mean_difference": 0.06, "mean_absolute_difference_as_percent_of_the_mean_size": 0.6, "mean_absolute_difference_in_changes_between_members_as_percent_of_their_mean_size": 3.4}, "r²SCAN-D4 against ωB97M-V": {"on_each_member's_sign": {"agree": 5, "disagree": 0}, "on_each_pair's_order": {"agree": 10, "disagree": 0}, "mean_difference": 0.036, "mean_absolute_difference_as_percent_of_the_mean_size": 1.0, "mean_absolute_difference_in_changes_between_members_as_percent_of_their_mean_size": 7.3}, "B2GP-PLYP-D3(BJ) against ωB97M-V": {"on_each_member's_sign": {"agree": 5, "disagree": 0}, "on_each_pair's_order": {"agree": 10, "disagree": 0}, "mean_difference": -0.006, "mean_absolute_difference_as_percent_of_the_mean_size": 0.2, "mean_absolute_difference_in_changes_between_members_as_percent_of_their_mean_size": 1.7}, "CCSD(T) against ωB97M-V": {"on_each_member's_sign": {"agree": 5, "disagree": 0}, "on_each_pair's_order": {"agree": 10, "disagree": 0}, "mean_difference": 0.134, "mean_absolute_difference_as_percent_of_the_mean_size": 1.2, "mean_absolute_difference_in_changes_between_members_as_percent_of_their_mean_size": 2.5}}}, {"quantity": "the threshold at 0 K of dissociative attachment, with the electron on what remains, in eV", "methods_and_checks": ["A threshold is the least energy that an electron has to bring for the parts at rest, with no barrier or resonance calculated, and a negative one means that the step gives out energy. Single points in PySCF, in a triple-zeta basis with diffuse functions (quadruple zeta for CCSD(T)), on ωB97X-D3(BJ) structures, with a shared spin–orbit shift and, unless the value is vertical, zero-point energy. A member may never have been made. Each ion has the lowest form that any start reached. Other isomers weren't searched for, and may lie lower. Thresholds of attachment aren't checked against measurements."], "members": [{"member": "e⁻ + SiH2(OMe) → SiH(OMe)⁻ + H (X = H)", "ωB97M-V": 1.9, "PBE0-D3(BJ)": 1.87, "r²SCAN-D4": 1.94, "B2GP-PLYP-D3(BJ)": 2.0, "CCSD(T)": 1.93}, {"member": "e⁻ + SiMe2(OMe) → SiMe(OMe)⁻ + CH3 (X = Me)", "ωB97M-V": 2.08, "PBE0-D3(BJ)": 2.11, "r²SCAN-D4": 1.99, "B2GP-PLYP-D3(BJ)": 2.12, "CCSD(T)": 2.05}, {"member": "e⁻ + SiF2(OMe) → SiF(OMe)⁻ + F (X = F)", "ωB97M-V": 4.41, "PBE0-D3(BJ)": 4.37, "r²SCAN-D4": 4.58, "B2GP-PLYP-D3(BJ)": 4.56, "CCSD(T)": 4.54}, {"member": "e⁻ + SiCl2(OMe) → SiCl(OMe)⁻ + Cl (X = Cl)", "ωB97M-V": 2.23, "PBE0-D3(BJ)": 2.3, "r²SCAN-D4": 2.4, "B2GP-PLYP-D3(BJ)": 2.29, "CCSD(T)": 2.23}], "agreement": {"margin": 0.05, "all methods": {"on_each_member's_sign": {"agree": 4, "disagree": 0}, "on_each_pair's_order": {"agree": 5, "disagree": 0, "too_close_to_tell": 1}}, "PBE0-D3(BJ) against ωB97M-V": {"on_each_member's_sign": {"agree": 4, "disagree": 0}, "on_each_pair's_order": {"agree": 6, "disagree": 0}, "mean_difference": 0.0075, "mean_absolute_difference_as_percent_of_the_mean_size": 1.6, "mean_absolute_difference_in_changes_between_members_as_percent_of_their_mean_size": 5.1}, "r²SCAN-D4 against ωB97M-V": {"on_each_member's_sign": {"agree": 4, "disagree": 0}, "on_each_pair's_order": {"agree": 5, "disagree": 0, "too_close_to_tell": 1}, "mean_difference": 0.0725, "mean_absolute_difference_as_percent_of_the_mean_size": 4.4, "mean_absolute_difference_in_changes_between_members_as_percent_of_their_mean_size": 11.8}, "B2GP-PLYP-D3(BJ) against ωB97M-V": {"on_each_member's_sign": {"agree": 4, "disagree": 0}, "on_each_pair's_order": {"agree": 6, "disagree": 0}, "mean_difference": 0.0875, "mean_absolute_difference_as_percent_of_the_mean_size": 3.3, "mean_absolute_difference_in_changes_between_members_as_percent_of_their_mean_size": 4.8}, "CCSD(T) against ωB97M-V": {"on_each_member's_sign": {"agree": 4, "disagree": 0}, "on_each_pair's_order": {"agree": 6, "disagree": 0}, "mean_difference": 0.0325, "mean_absolute_difference_as_percent_of_the_mean_size": 1.8, "mean_absolute_difference_in_changes_between_members_as_percent_of_their_mean_size": 6.6}}}]}